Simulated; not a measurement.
{"formula": "Cr2MoO6", "space_group": "P4_2/mnm", "property": "magnetic ordering temperature, exchange couplings and magnons", "method": {"name": "r²SCAN+U (U = 1 eV on Cr and 2.7 eV on Mo) fit to collinear orders' energies, with a classical Monte Carlo", "program": "The DFT code and UppASD 6.0.2", "known_error": "On oxides and fluorides with a U it was mostly too low, and came within a quarter of the measured ordering temperature for 7 of 9 in our first test but only 1 of 11 in a second, where it gave 0.1 to 2 times the measured one, and it was far too high for a ferromagnetic iodide."}, "notes": ["The couplings are from the energies of collinear orders, with the relaxed crystal held. 20 runs were made, in cells of up to 36 atoms. The k-meshes have 24 to 75 points.", "The magnons are from linear spin-wave theory without anisotropy.", "The Curie–Weiss temperature is much rougher than an ordering temperature, and can have the wrong sign where couplings compete.", "A coupling's neighbours are the number of such pairs that an atom of its first site has, on average.", "With the same couplings, quantum spins S would have mean-field and Curie–Weiss temperatures (S + 1)/S times as large as these classical ones.", "With a U the couplings and magnons may still be too strong. Classical spins order too low, which can hide that in the temperature.", "The remaining notes are on the crystal's structure and ground state.", "In our tests on oxides, the gap in r²SCAN with a U missed measured ones by 0.5 eV on average, and was about as often too wide as too narrow.", "r²SCAN+U can choose the wrong magnetic order, or give one to a crystal that really has none."], "structure": {"cell": {"a": 4.582, "c": 8.852}, "sites": [["Cr", "4e", 0, 0, 0.3351], ["Mo", "2a", 0, 0, 0], ["O", "4f", 0.3001, 0.3001, 0], ["O", "8j", 0.3045, 0.3045, 0.3397]], "relaxed_in": "r²SCAN+U (U = 1 eV on Cr and 2.7 eV on Mo)", "starting_structure": "a guess, made by putting other elements into another crystal's structure, and relaxing or resizing it with learned potentials"}, "values": {"neel_temperature_K": 67, "mean_field_temperature_K": 88, "curie_weiss_temperature_K": 2.4, "model_keeps_the_order": true, "magnon_bandwidth_meV": 26, "fastest_magnon_speed_km_per_s": 4.0, "mean_spins_with_what_they_induce_μB": {"Cr": 3.0}, "chief_couplings": [{"pair": "Cr–Cr", "distance_Å": 2.92, "neighbours": 1, "spins": "opposed", "J_meV": -3.91}, {"pair": "Cr–Cr", "distance_Å": 3.57, "neighbours": 4, "spins": "parallel", "J_meV": 3.58}, {"pair": "Cr–Cr", "distance_Å": 4.58, "neighbours": 4, "spins": "parallel", "J_meV": -0.3}, {"pair": "Cr–Cr", "distance_Å": 5.43, "neighbours": 4, "spins": "opposed", "J_meV": -1.16}, {"pair": "Cr–Cr", "distance_Å": 5.49, "neighbours": 4, "spins": "opposed", "J_meV": -0.43}, {"pair": "Cr–Cr", "distance_Å": 5.49, "neighbours": 4, "spins": "opposed", "J_meV": 0.08}, {"pair": "Cr–Cr", "distance_Å": 6.48, "neighbours": 2, "spins": "parallel", "J_meV": -0.67}, {"pair": "Cr–Cr", "distance_Å": 7.11, "neighbours": 2, "spins": "opposed", "J_meV": -0.58}]}, "ground_state": {"method": "r²SCAN+U", "program": "dft", "energy_above_hull_meV_per_atom": 12, "magnetic_order": "antiferromagnetic"}, "notes_on_the_results": {"notes": ["They are fitted to E = −Σ J e·e over pairs of unit vectors, so a positive J favours parallel spins. There are 10 couplings, out to 7.5 Å, which take in those of longer bonds. Of the couplings, 2 are too small to tell from none, and taken as none. The fit has no separate term for 3 bonds within that reach. The fit misses the energies by 0.08 meV per spin, where those energies span 24 meV per spin.", "All of one atom's couplings add up to: Cr +22.9 meV. In such a sum each counts as positive where it favours this order. In the model, parallel spins lie 11 meV per spin above this order, with the structure held.", "In the model this order is stable against every small turn, so no spiral, canting or other order lies lower."]}, "run_times": {"this_property": ["r²SCAN+U single point, 14 runs (spin-polarised): from 16 s (18 atoms, 75 k-points) to 66 s (36 atoms, 24 k-points) on 4 vCPUs (AMD EPYC), summing to 8.6 min.", "r²SCAN+U single point, 6 runs (36 atoms, spin-polarised): from 12 s (32 k-points) to 16 s (36 k-points) on 16 vCPUs (AMD EPYC), summing to 85 s.", "UppASD, classical Heisenberg Monte Carlo temperature scan with the model's ground state and spin waves (4 spins and 50 couplings per cell, supercells of some thousands of spins): 25 s on 16 vCPUs (AMD EPYC).", "Together these used 64 vCPU-minutes."]}}